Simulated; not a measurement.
{"property": "core-level binding energies and their shifts (XPS)", "surface": "hydroxylated α-Al₂O₃(0001), with 15.3 bridging OH per nm²", "species": "What this step leaves on the surface.", "step": "First ligand exchange, on hydroxylated α-Al₂O₃(0001), with 15.3 bridging OH per nm²: WCl₅ binds at O–H and loses Cl as HCl", "equation": "O–H* + WCl₅ → O–WCl₄* + HCl", "notation": "A star marks what is bound to the surface.", "molecules": ["WCl₅, tungsten pentachloride", "HCl, hydrogen chloride"], "structure_from": "r²SCAN+rVV10 in our DFT code relaxed it, after a search with a learned potential. In that functional the step's energy is -1.22 eV, where a negative one is downhill. That doesn't show that the step occurs, and the product may have lower forms.", "series": ["Core levels after a step on several surfaces: WCl₅ binds at X–H and loses Cl as HCl, changing the surface", "Core levels after a step on hydroxylated α-Al₂O₃(0001), with 15.3 bridging OH per nm²: MCl₅ binds at O–H and loses Cl as HCl, changing the central atom M", "Core levels after a step on hydroxylated α-Al₂O₃(0001), with 15.3 bridging OH per nm²: a precursor of W binds at O–H and loses Cl as HCl, changing the rest of the precursor", "Core levels after a step on hydroxylated α-Al₂O₃(0001), with 15.3 bridging OH per nm²: WCl₅ loses one Cl after another, the first as it arrives from the gas, changing the number of ligands already lost"], "slab": "The slab was cut from the bulk crystal, with 4 Al–O₃–Al layers, of which the lowest is held. Each outer Al was replaced by three H. Its back is bare and relaxed. Here its cell has 49 Al, 84 O, 20 H, W and 4 Cl in all, on 1.37 nm², which makes 0.73 of the added species per nm².", "definition": "A binding energy is the energy that takes one electron out of that atom's core shell, with the other electrons relaxed and the nuclei held, as in the main line of an X-ray photoelectron spectrum (XPS). It counts from the clean face's vacuum level, with the substrate's own lines held where they are on the clean face, as spectra are aligned in practice. A measured spectrum counts from the sample's Fermi level, and so lies several eV lower, so it's the distances between the lines here, the substrate's included, that compare with one. A shift is this line less the other, so that a positive one is a higher binding energy. Its initial-state part is the change in the depth of the shell's Kohn–Sham level without a hole, and its final-state part is the rest, which is negative where the hole is better screened. Satellites, multiplets and vibrations are left out.", "method": "Plane-wave PAW DFT in VASP 6.6.1, in r²SCAN, HSE06 and PBEsol, all on that one structure, with a cutoff of 450 eV, real-space projectors, Gaussian smearing of 0.05 eV, the Γ point, and the Coulomb kernel cut off across the vacuum. The PAW files are Al_GW, O, H, W_sv_GW and Cl_GW. Each energy is the difference of two self-consistent total energies, with and without the hole (ΔSCF). The hole is spherical and has no spin, and the rest of the core is frozen. The runs are spin-polarised, with the total moment held at 1 μB. The electron leaves the slab. Our own classical correction turns the thin slab, with a hole in every cell, into a thick solid with one hole. It treats the hole as a charge in a layered dielectric (after Komsa and Pasquarello, Phys. Rev. Lett. 110, 095505, 2013), whose permittivity is the slab's own answer to a field in r²SCAN. With a hole the bands' fillings are held, with few or no empty bands, so VASP's warnings of too few bands and of their order are expected. The energy is minimised until a step gains under 3 meV, or for at most 21 steps (twice, if those still gain over 30), in PBEsol from the ground state's orbitals, and then in each other functional from the last one's. That aims at the state which grows out of the ground state, though where the hole pulls an empty level down, electrons can drift into it. Charges are Bader's, from critic2, and count the hole's own. They're only a rough guide to a shift, since a hole makes its atom's basin swell, and the border between two atoms of one element moves easily. So a species' gain of Bader electrons overstates what the hole draws from the slab, most of all where its atom is bonded to the surface. A bond here is a distance within about 0.4 Å of the sum of two covalent radii.", "scale": "The calculation gives only differences, so each functional is made to match one measured line of each element, which no shift depends on: W 4f7/2 at 31.4 eV from the Fermi level in tungsten (as given by the X-Ray Data Booklet), with HSE06 made to match r²SCAN on a smaller cell of it; Cl 2p3/2 at 207.39 eV in HCl gas (as given by Beach, 1985); O 1s at 539.9 eV in H2O gas (as given by Ozaki et al., 2016); Al 2p3/2 at 72.7 eV from the Fermi level in aluminium (as given by Preobrajenski et al., 2021), with HSE06 made to match r²SCAN on AlCl3 gas instead. ", "known_errors": "Our lab check was on OH, water and small molecules on oxides, half of them on TiO₂. r²SCAN missed 14 measured shifts between two lines of one element in one sample by 0.30 eV on average, or 11% of their mean size (HSE06 by 0.31 eV and PBEsol by 0.29 eV), and by 1.1 at most, and had the right sign in 14 of the 14 of 0.2 eV or more. It missed 4 distances between lines of unlike elements by 0.34 eV on average, or 0.16% (HSE06 by 0.26 eV and PBEsol by 0.53 eV), and by 0.5 at most. That met our own marks. It had no case like this one, with such a species on this sort of substrate, so these values' errors may be larger. A transition metal's own line in a compound is less sure: r²SCAN missed 6 measured shifts of Ti, Cr, Fe and Co between gases by 0.45 eV on average, or 18% (HSE06 by 0.30 eV). The scale of W and Al is set in a metallic crystal, and carries over to other materials less well. On such scales r²SCAN's binding energies of gases were off from measurements by -0.1 to +0.1 eV for Sn, -1.2 to -0.3 eV for Ti, -1.1 to -0.3 eV for Cr, +0.3 to +0.4 eV for Fe and +0.2 to +0.9 eV for Co (at most 0.3%), and no other element was tested. A distance between such a line and another element's has that error too, and shifts between like compounds should be surer. On the molecules by which we chose the PAW files, r²SCAN's shifts differed on average from those of all-electron PySCF, whose whole core relaxes, by 0.07 eV for W (1%; 4 molecules; 0.03 eV in the final-state part alone), 0.09 eV for Cl (3%; 7 molecules; 0.03 eV in the final-state part alone), 0.03 eV for O (2%; 8 molecules; 0.05 eV in the final-state part alone) and 0.15 eV for Al (6%; 6 molecules; 0.09 eV in the final-state part alone). In tests on a few insulators and semiconductors, a line moved by 0.03 eV on average and 0.16 at most with the holes twice as far apart, at the same coverage (21 holes, in PBEsol); by 0.03 eV on average and 0.10 at most with a thicker slab (9 holes, in PBEsol); by 0.01 eV on average and 0.08 at most with a finer k-mesh (15 holes, in PBEsol); by 0.03 eV on average and 0.13 at most with a cutoff of 600 eV and exact projectors (9 holes, in r²SCAN). Between our thin slabs of one compound, the distance of the substrate's own lines from each other varies by up to about 0.4 eV (0.7 in SrTiO₃). No shift of a surface species from a free molecule was checked against measurements, and such a one also has the error of the face's vacuum level. The lines are for this coverage, and include the field of the species in the other cells. In three PBEsol tests outside metals, a quarter of the coverage moved a line by 0.14 to 0.37 eV, or 14 to 27% of the species' change to the vacuum level. A line also depends on its structure: bonds 0.02 Å shorter moved one molecule's Hf 4f by 0.22 eV.", "substrate": {"about": "Its own lines are of a hole on one atom near the clean slab's middle, which is only 4 Å under its outermost atoms, moved by their initial-state shifts to the mean of that element's atoms there.", "binding_energy_eV": {"Al 2p3/2": {"r²SCAN": 77.52, "HSE06": 77.42, "PBEsol": 77.28}, "O 1s": {"r²SCAN": 534.24, "HSE06": 534.16, "PBEsol": 534.34}}, "standard_deviation_of_those_atoms'_levels_in_r²SCAN_eV": {"Al": 0.13, "O": 0.04}, "electronic_permittivity_in_the_slab's_middle_in_r²SCAN": 3.1, "change_of_the_vacuum_level_from_the_clean_face's_in_r²SCAN_eV": 1.33}, "lines": [{"line": "W 4f7/2", "atom": "W1", "which_is": "W in Cl4W, bonded to 4 Cl, and to O of the surface", "atoms_like_it_with_itself": 1, "bond_lengths_ang": {"Cl": [2.29, 2.31, 2.35, 2.37], "surface O": [1.72]}, "height_over_the_clean_face's_outermost_heavy_atom_ang": 2.4, "doubt": "Its energy was slow to settle, probably as electrons drifted into a level that the hole pulls down. So every functional's value may include some or all of that transfer, and a measured line may be split, or lie higher. The atom has a moment, so its measured line is split by the hole's spin, and this is only about the mean of those parts.", "binding_energy_eV": {"r²SCAN": 39.19, "HSE06": 39.46, "PBEsol": 38.77}, "shifts": [{"from": "free WF6's W bonded to 6 F", "eV": {"r²SCAN": -6.68, "HSE06": -6.98, "PBEsol": -6.41}, "initial-state_part_in_r²SCAN_eV": -4.67, "final-state_part_in_r²SCAN_eV": -2.01}], "in_r²SCAN": {"bader_charge_without_and_with_the_hole_e": [2.32, 2.11], "species'_gain_of_bader_electrons_with_the_hole": 0.42, "moment_without_and_with_the_hole_muB": [0.81, 0.76], "correction_for_the_hole's_images_already_included_eV": 2.48}}, {"line": "Cl 2p3/2", "atom": "Cl2", "which_is": "Cl in Cl4W, bonded to W", "atoms_like_it_with_itself": 4, "bond_lengths_ang": {"W": [2.35]}, "hydrogen_bonds": ["accepted from O, 2.47 Å from the H", "accepted from O, 2.28 Å from the H"], "height_over_the_clean_face's_outermost_heavy_atom_ang": 2.9, "binding_energy_eV": {"r²SCAN": 203.31, "HSE06": 203.34, "PBEsol": 203.36}, "shifts": [{"from": "free HCl's Cl bonded to H", "eV": {"r²SCAN": -4.07, "HSE06": -4.05, "PBEsol": -4.03}, "initial-state_part_in_r²SCAN_eV": -1.53, "final-state_part_in_r²SCAN_eV": -2.54}], "in_r²SCAN": {"bader_charge_without_and_with_the_hole_e": [-0.56, 0.07], "species'_gain_of_bader_electrons_with_the_hole": 0.17, "range_of_the_like_atoms'_initial-state_shifts_from_this_one_eV": [-0.07, 0.12], "correction_for_the_hole's_images_already_included_eV": 2.54}}, {"line": "O 1s", "atom": "O3", "which_is": "surface O bonded to Al, and to W of the species", "atoms_like_it_with_itself": 1, "bond_lengths_ang": {"Al": [2.11], "species W": [1.72]}, "height_over_the_clean_face's_outermost_heavy_atom_ang": 0.7, "binding_energy_eV": {"r²SCAN": 536.28, "HSE06": 536.25, "PBEsol": 536.33}, "shifts": [{"from": "the substrate's own line", "eV": {"r²SCAN": 2.04, "HSE06": 2.09, "PBEsol": 1.99}, "initial-state_part_in_r²SCAN_eV": 2.9, "final-state_part_in_r²SCAN_eV": -0.86}], "in_r²SCAN": {"bader_charge_without_and_with_the_hole_e": [-1.01, -0.66], "correction_for_the_hole's_images_already_included_eV": 2.47}}, {"line": "Al 2p3/2", "atom": "Al4", "which_is": "surface Al bonded to 5 O", "atoms_like_it_with_itself": 1, "bond_lengths_ang": {"O": [1.78, 1.84, 1.85, 1.85, 1.91]}, "height_over_the_clean_face's_outermost_heavy_atom_ang": -1.4, "binding_energy_eV": {"r²SCAN": 78.03, "HSE06": 77.95, "PBEsol": 77.8}, "shifts": [{"from": "the substrate's own line", "eV": {"r²SCAN": 0.51, "HSE06": 0.54, "PBEsol": 0.52}, "initial-state_part_in_r²SCAN_eV": 0.35, "final-state_part_in_r²SCAN_eV": 0.16}], "in_r²SCAN": {"bader_charge_without_and_with_the_hole_e": [2.5, 2.97], "correction_for_the_hole's_images_already_included_eV": 2.17}}], "agreement_of_the_functionals": {"shifts_whose_sign_they_agree_on": 4, "shifts_whose_sign_they_disagree_on": 0, "their_mean_span": "0.19 eV, or 6% of the shifts' mean size"}, "clean_face's_top_atoms'_binding_energies_in_r²SCAN_eV": ["O bonded to H and 2 Al, 0.0 Å deep: 535.89", "Al bonded to 6 O, 0.9 Å deep: 77.47", "Al bonded to 6 O, 1.2 Å deep: 77.80", "O bonded to 4 Al, 2.2 Å deep: 534.48"], "structure": {"about": "In Å, with z along the outward normal. The atoms with lines are numbered, and the rest of the species and the slab's nearest atoms follow.", "cell_ang": [[12.576, 0.0, 0.0], [-6.288, 10.891, 0.0], [0.0, 0.0, 20.0]], "atoms": ["W1 0.00 0.00 0.00", "Cl2 2.16 -0.79 0.49", "O3 -0.02 -0.09 -1.72", "Al4 -1.69 0.72 -3.78", "Cl -2.18 0.81 0.44", "Cl -0.76 -2.01 0.86", "Cl 0.74 2.03 0.76", "O -3.20 1.13 -4.62", "O -1.14 -0.89 -4.49", "O -0.40 1.79 -4.56", "O -1.68 2.04 -2.49", "O -2.72 -0.28 -2.51", "Al 0.25 -1.46 -3.31", "H -2.64 0.01 -1.59", "H 2.01 -1.77 -1.55", "H -1.82 1.97 -1.54", "H 2.91 0.40 -1.53", "H 1.22 1.96 -2.31", "H -0.65 -2.77 -1.54", "O 1.79 -1.88 -2.48", "O -0.91 -2.52 -2.44", "Al -4.31 0.16 -3.31", "Al -0.62 3.25 -3.28", "O 2.66 0.64 -2.44", "O 1.31 -0.42 -4.49", "H -3.97 2.36 -2.41", "O -2.05 3.72 -4.57", "Al -3.38 2.78 -5.44", "O -3.99 -1.28 -4.57", "O 0.92 2.86 -2.45", "Al -2.47 -1.93 -5.41"]}, "run_times": ["the ground state of a slab in VASP, in PBEsol and then r²SCAN and then HSE06, with its answer to a field (158 atoms): 4,841 s on 16 vCPUs (AMD EPYC).", "a core hole of a slab in VASP, in PBEsol and then r²SCAN and then HSE06, 4 runs (158 atoms): 1,910 to 3,544 s each on 16 vCPUs (AMD EPYC, Intel Xeon)."]}